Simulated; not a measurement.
{"formula": "LaYBi", "space_group": "P4/nmm", "property": "magnetic ground state among collinear orders", "method": {"name": "r²SCAN+rVV10", "program": "dft", "known_error": "On metals with no moment on V to Ni or in an f shell in our tests, it told rightly whether a magnet has a net moment or is an antiferromagnet in 4 of 7, gave moments to 7 of 18 that have no magnetic order, and made weak magnets' moments several times too large. Its competing phases and elements may have used any of our builds. Put on one zero, their energies agreed within 0.13 meV per atom in nine of ten, but about one magnetic run in fifty ended in another state."}, "notes": ["The moments are spins alone, and a site's is that within a sphere whose radius is about 0.4 of its atom's shortest bond.", "The values with spin–orbit coupling rest on a further run, with no atom moved and the spins started along c. All the others leave it out."], "caution": "Some of these results are doubtful; see the notes after them.", "values": {"magnetic_order": "ferrimagnetic", "kind_of_order_is_decided_in_this_method": true, "net_moment_μB_per_formula_unit": 0.1, "magnetisation_T": 0.012, "site_moments_μB": {"La": 0.16, "Y": -0.19}, "spin_polarisation_at_fermi_level_percent": -43, "with_spin_orbit": {"sizes_of_spin_moments_μB": {"La": 0.16, "Y": 0.21}, "net_spin_moment_μB_per_formula_unit": 0.11}, "without_it_on_the_same_k_points": {"sizes_of_spin_moments_μB": {"La": 0.16, "Y": 0.2}, "net_spin_moment_μB_per_formula_unit": 0.1}, "list_of_orders": [{"order": "the ground state's order (spins opposed in all of the La–Y pairs at 3.95 Å)", "energy_meV_per_magnetic_atom": 0}, {"order": "another order (no moment on La)", "energy_meV_per_magnetic_atom": 7.5}, {"order": "no moments", "energy_meV_per_magnetic_atom": 7.6}]}, "structure": {"origin_choice": 2, "cell": {"a": 4.641, "c": 9.021}, "sites": [["La", "2c", 0.25, 0.25, 0.3544], ["Y", "2a", 0.75, 0.25, 0], ["Bi", "2c", 0.25, 0.25, 0.7366]], "relaxed_in": "r²SCAN+rVV10", "starting_structure": "a calculated one from the Alexandria database"}, "ground_state": {"method": "r²SCAN+rVV10", "program": "dft", "energy_above_hull_meV_per_atom": 3}, "notes_on_the_results": {"notes": ["By their coarse meshes of k-points, the list's energies can be several meV off.", "The polarisation is averaged over about 0.1 eV, and is negative since it favours the minority spin.", "Spins are parallel out to 3.28 Å, and opposed in all of the La–Y pairs at 3.95 Å and in none of the La–La pairs at 4.20 Å. DFT often gives a metal weak moments that the real one lacks, so this one's may not be real.", "This is the lowest state found from 14 collinear starts. The list's distances and energies, per La or Y atom, are from rougher runs with fewer k-points, on the structure relaxed from parallel spins. Some spins of a parallel start turned over by themselves, so there is no relaxed parallel state to compare with."]}}